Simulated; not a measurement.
{"formula": "CaMn3Ga4O12", "space_group": "Im-3", "property": "band gap", "method": {"name": "HSE06, without phonons or spin–orbit coupling", "program": "dft", "known_error": "In our tests HSE06 and r²SCAN disagreed on which magnets are half-metals, as on Co₂MnSi and Co₂FeSi, and we have no test of one spin's gap against measurement."}, "notes": ["HSE06 exaggerates a metal's splitting of the spins, and can make a half-metal of one that really has no such gap, or no moments.", "The calculation keeps the crystal's symmetry, so it could miss a gap that needs orbitals or charges to order, or atoms to pair.", "The remaining notes are on the crystal's structure and ground state.", "r²SCAN+U can choose the wrong magnetic order, or give one to a crystal that really has none."], "caution": "The crystal's structure or ground state is in some doubt; see the notes after the results.", "structure": {"cell": {"a": 7.363}, "sites": [["Ca", "2a", 0, 0, 0], ["Mn", "6b", 0, 0.5, 0.5], ["Ga", "8c", 0.25, 0.25, 0.25], ["O", "24g", 0, 0.1775, 0.3114]], "relaxed_in": "r²SCAN+U (U = 1.7 eV on Mn)", "starting_structure": "a calculated one from the Alexandria database"}, "values": {"band_gap_eV": 0.0, "gap_of_one_spin_eV": 5.13, "sizes_of_the_largest_moments_within_atomic_spheres_μB": {"Mn": 3.28}}, "ground_state": {"method": "r²SCAN+U", "program": "dft", "energy_above_hull_meV_per_atom": 97, "band_gap_eV": 0.0, "magnetic_order": "ferromagnetic"}, "notes_on_the_results": {"notes": ["It is a half-metal in HSE06: the minority spin has a gap of 5.13 eV, with the Fermi level about 0.5 eV above the gap's lower edge.", "In r²SCAN+U it is a half-metal too.", "The remaining notes are on the crystal's structure and ground state.", "The ground state's Fermi level lies about 0.2 eV below a gap of about 2.7 eV, with 1 hole between them for every 20 atoms. A functional without exact exchange, or a high symmetry, can spread out a carrier that the real crystal traps.", "The crystal comes out as a metal with its U, which suits insulators: a U favours moments, and an order of charges or orbitals that would open a gap can be missed."]}, "run_times": {"this_property": ["HSE06 single point with band energies (20 atoms, 5×5×5 k-mesh, bands at 8 k-points, spin-polarised): 99 s on 16 vCPUs (Intel Xeon).", "HSE06 single point with band energies (20 atoms, 5×5×5 k-mesh, bands at 8 k-points, spin-polarised): 81 s on 32 vCPUs (Intel Xeon).", "PBEsol+U single point, 2 runs (20 atoms, 3×3×3 k-mesh, spin-polarised): 4 to 6 s each on 4 vCPUs (Intel Xeon).", "PBEsol+U search for the lowest filling of the orbitals (20 atoms, 3×3×3 k-mesh, spin-polarised, light settings): 5 s on 4 vCPUs (Intel Xeon).", "Together these used 71 vCPU-minutes."]}}